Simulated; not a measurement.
{"material": "amorphous Si₀.₅Ti₀.₅O₁.₂₂N₀.₅₂ on 4H-SiC", "family": "amorphous insulators on GaN and silicon carbide", "design": {"channel": "4H-SiC", "host": "Si", "guest": "Ti", "share": 0.5, "nitrogen": 0.3}, "what": "band alignment of amorphous Si₀.₅Ti₀.₅O₁.₂₂N₀.₅₂ on 4H-SiC(0001)", "method": "The line-up is the mean of 10 stacks in r²SCAN, and the insulator's edges are the median of 6 vibrating cells in dielectric-dependent PBE0. All were quenched with the learned potential PET-MAD. The channel's edges are HSE06's, with spin–orbit coupling. The code is our DFT code, but for the channel's lattice and spin–orbit shift and the permittivity, which are VASP's. The interfaces are abrupt, with no interlayer. A stack has a gap if r²SCAN gives it over 0.3 eV at its one k-point. The others are averaged in, and the barriers are unsound if they are the majority. The optical permittivity is from r²SCAN in VASP.", "check_against_measurements": {"summary": "Barriers for holes were compared with 18 photoemission values from three groups, mostly of simple oxides on GaN. A change of insulator within one group's values was 0.63 eV off, against 1.03 eV for predicting no change, but among the metal oxides alone it was hardly better than predicting no change. Barriers for electrons failed the same check (1.6 eV off, no better than no change), and oxynitrides, the interface's own dipole and the other properties are unchecked.", "properties": {"barrier for holes": {"bar": "missed, with an error in a change of 0.63 eV, where 0.5 was allowed and predicting no change gives 1.03", "least_change_taken_as_resolved": "0.65 eV"}}, "failed": {"barrier for electrons": "an error in a change of 1.63 eV, against a bar of 0.50 and 1.60 for predicting no change"}}, "known_limit": "Against 12 measured cases on GaN and SiC, ten of this method's conduction edges were within about 0.8 eV, as often high as low. MgO's was about 3 eV too low, and that of an oxide of Al and Ti 1.5 eV too high. So a change in the barrier for electrons between insulators was no better than predicting none.", "caveats": ["By our own rule, a cell is partly crystallised if its cations' strongest Bragg peak is over half a perfect crystal's. Glassy ones have 0.15 to 0.4 of it, and some lie between.", "The hybrid's gaps of these glasses can miss those of real films by about 2 eV either way. Silica's is 9.9 eV against a measured 8.9 (Afanas'ev and Stesmans, 2000), and MgO's barriers on GaN are 2.3 eV for holes and 0.1 for electrons, against a measured 1.2 and 2.8 (Supardan and colleagues, 2019)."], "against_photoemission": "This very pair wasn't compared. In the check's SiO₂ on 4H-SiC, the insulator's conduction edge over the channel's valence edge is 0.13 eV above one group's measured value, and the barrier for holes is 0.88 eV above one group's measured value. Nitrogen moves the valence edge, and this design may miss by another amount.", "percent_of_stacks_with_a_gap": 100.0, "channel_gap_ev": 3.137, "values": {"electron_barrier_ev": 0.162, "hole_barrier_ev": 1.274, "insulator_gap_ev": 4.574, "density_g_cm3": 2.801, "optical_permittivity": 3.777}, "standard_errors_of_sampling": {"electron_barrier_ev": 0.174, "hole_barrier_ev": 0.133, "insulator_gap_ev": 0.128, "density_g_cm3": 0.069, "optical_permittivity": 0.097}, "partly_crystallised_but_counted_with_the_rest": {"stacks": "0 of 10", "cells_of_the_glass": "0 of 6"}, "definitions": "The barrier for holes is the channel's valence edge less the insulator's, and that for electrons is the insulator's conduction edge less the channel's. By our own rule, the glass's valence edge passes over one filled level for every 20 anions, which in oxides usually puts it 0.2 to 0.7 eV under the highest, and with nitrogen can put it further. Its conduction edge passes over up to as many empty levels that are spread over fewer than ten atoms.", "run_times": ["r²SCAN and HSE06 on the channel's crystal in our DFT code (8 atoms): 8 s on 16 vCPUs (Intel Xeon).", "melt, quench and vibrations of the glass with PET-MAD, 6 runs (115 atoms): 1,496 to 3,101 s each on 4 vCPUs (AMD EPYC).", "r²SCAN relaxation of the glass in our DFT code, 6 runs (115 atoms): 349 to 1,073 s each on 16 vCPUs (Intel Xeon).", "levels of the glass in our DFT code, once with HSE06 and twice with dielectric-dependent PBE0, 6 runs (115 atoms): 582 to 804 s each on 16 vCPUs (Intel Xeon).", "melt and quench of the insulator on the channel with PET-MAD, 10 runs (288 atoms): 1,147 to 1,792 s each on 16 vCPUs (AMD EPYC).", "r²SCAN relaxation of the stack in our DFT code, 10 runs (384 atoms): 195 to 836 s each on 16 vCPUs (Intel Xeon)."]}